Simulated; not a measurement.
{"formula": "CdTc2O8", "space_group": "P-3m1", "property": "effective masses", "method": {"name": "r²SCAN+rVV10 without spin–orbit coupling or phonons, as the bare bands' conductivity masses, averaged over each edge's carriers at 300 K", "program": "The DFT code and BoltzTraP2 26.3.1"}, "notes": ["A carrier's mass is the harmonic mean over directions.", "The distance to the next band is the least at one k-point, among the states within 0.1 eV of the edge.", "Coordinates of k are in the reciprocal axes of the conventional cell.", "The remaining notes are on the crystal's structure and ground state.", "The gap in r²SCAN+rVV10 is typically 20 to 30% too narrow, by our tests."], "caution": "Some of these results are doubtful; see the notes after them.", "values": {"electron_mass_mₑ": 5.3, "electron_masses_by_direction_mₑ": {"in the ab plane": 8.3, "along c": 3.1}, "electron_density_of_states_mass_mₑ": 12, "effective_density_of_conduction_states_at_300_K_per_cm3": 1.1e+21, "conduction_bottom_at": "near k = (0.19, 0.03, 0.48)", "distance_to_the_next_conduction_band_eV": 0.0, "hole_mass_mₑ": 4.1, "hole_masses_by_direction_mₑ": {"in the ab plane": 3.7, "along c": 5.2}, "hole_density_of_states_mass_mₑ": 14, "effective_density_of_valence_states_at_300_K_per_cm3": 1.3e+21, "valence_top_at": "near k = (0, 0.18, 0.33)", "distance_to_the_next_valence_band_eV": 0.0}, "structure": {"cell": {"a": 6.16, "c": 4.941}, "sites": [["Cd", "1a", 0, 0, 0], ["Tc", "2d", "1/3", "2/3", 0.344], ["O", "2d", "1/3", "2/3", 0.6859], ["O", "6i", 0.1798, 0.8202, 0.2388]], "relaxed_in": "r²SCAN+rVV10", "starting_structure": "a calculated one from the Open Quantum Materials Database"}, "ground_state": {"method": "r²SCAN+rVV10", "program": "dft", "energy_above_hull_meV_per_atom": 0, "magnetic_order": "none"}, "notes_on_the_results": {"on_the_method": {"known_error": "We have no test on bands as narrow as its electrons' and holes', whose masses depend strongly on the functional, and whose real carriers often hop as small polarons."}}, "run_times": {"this_property": ["r²SCAN+rVV10 single point with band energies, 3 runs (11 atoms, 80 k-points): from 6 s (bands at 2 k-points) to 12 s (bands at 50 k-points) on 4 vCPUs, summing to 28 s.", "r²SCAN+rVV10 single point with band energies, 3 runs (11 atoms, 80 k-points): from 6 s (bands at 265 k-points) to 11 s (bands at 320 k-points) on 16 vCPUs (AMD EPYC), summing to 27 s.", "BoltzTraP2, band interpolation and Boltzmann transport (11 atoms, 13 bands, 332 irreducible k-points): 14 s on 4 vCPUs (AMD EPYC).", "Together these used 10 vCPU-minutes."]}}